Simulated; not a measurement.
{"formula": "Hf3ZrS8", "space_group": "R-3m", "property": "point defect", "of": {"defect": "Hf on Zr's site"}, "method": {"name": "r²SCAN+rVV10 supercell at one k-point, searched from several starting structures in PBEsol, corrected for its size, and set against HSE06's band edges", "program": "VASP 6.6.1, with our DFT code for the band edges and the permittivity, and pydefect 0.10.1 for the correction"}, "notes": ["Charges from +2 to −2 were calculated, in a supercell of 48 atoms whose images lie 10.3 Å apart. There, at one mean-value k-point, away from Γ, VASP relaxed 16 defect structures with PBEsol, and then, with r²SCAN+rVV10, the best at each charge that the defect held. A relaxation stops, often at its first step in the second functional, once it is predicted to gain under 4 meV more in the first or 8 meV in the second, and that gain is counted. One that runs out of steps may have up to 50 meV left. The size correction (after Kumagai and Oba) uses a static permittivity of 5 to 38 by axis.", "Where Hf has a partly filled d or f shell, its levels are less sure, since r²SCAN misplaces such a shell.", "An electron that might trap itself beside it wasn't sought. Only the nearest neighbours are listed, so longer bonds may be left out.", "The remaining notes are on the crystal's structure and ground state.", "The gap in r²SCAN+rVV10 is typically 20 to 30% too narrow, by our tests."], "values": {"host_band_gap_eV": 1.7, "stable_charges": [0], "transition_levels": [], "formation_energy_with_fermi_level_at_valence_band_top_eV": {"+2": 0.89, "0": -0.05}, "formation_energy_with_fermi_level_in_mid_gap_eV": -0.05, "growth_for_these_energies": {"favours_the_defect": "most", "chemical_potentials_from_elements_at_0_K_eV": {"Hf": -2.82, "Zr": -2.79}, "in_equilibrium_with": ["the phases into which the crystal would decompose, in its place", "solid HfS₂ from the Materials Project", "solid ZrS₂ from the Materials Project"]}}, "structure": {"cell": {"a": 7.289, "c": 18.011}, "sites": [["Hf", "9d", 0.5, 0, 0.5], ["Zr", "3b", 0, 0, 0.5], ["S", "6c", 0, 0, 0.2463], ["S", "18h", 0.1653, 0.8347, 0.0868]], "relaxed_in": "r²SCAN+rVV10", "starting_structure": "a calculated one from the Alexandria database"}, "ground_state": {"method": "r²SCAN+rVV10", "program": "our DFT code", "energy_above_hull_meV_per_atom": 8, "magnetic_order": "none"}, "notes_on_the_results": {"notes": ["Aligned by the mean electrostatic potential, HSE06's valence-band top lies 0.31 eV below r²SCAN+rVV10's, and its conduction-band bottom 0.18 eV above r²SCAN+rVV10's, whose gap is 1.21 eV with the supercell's settings. These values leave out spin–orbit coupling, which hardly changes the ground state's gap. Unless it is said below, a deep level stays put while those edges move, so its depth changes by that edge's shift.", "The defect is neutral at every Fermi level, with no level in the gap. No positive state was found to be stable in the gap (though the crossing (+2/0) lies only 0.47 eV inside the valence band).", "At a charge of 0, it has 6 S at 2.54 Å, where Zr had 6 S at 2.56 Å.", "These energies put the crystal 8 meV per atom above its competing phases of other formulas, which is within the functional's error, so it is taken as level with them, which narrows the chemical potentials' range or fixes them.", "When neutral it costs about nothing, so it mixes freely with the host."], "on_the_method": {"known_error": "This sort of defect wasn't checked systematically, but donors' levels deeper than 0.1 eV were 0.4 eV from measured ones on average, and anion vacancies' 0.6 eV; formation energies were 0.5 eV off for Schottky and Frenkel pairs, nearly all in halides, and a like calculation of neutral oxygen vacancies was 0.8 eV off."}}, "run_times": {"this_property": ["Our DFT code, r²SCAN single point, 2 runs (12 atoms): 9 s (50 k-points) and 12 s (5×5×5 k-mesh) on 4 vCPUs (AMD EPYC).", "Our DFT code, r²SCAN single point with band energies, 2 runs (12 atoms, 50 k-points): 11 s (bands at 11 k-points) and 16 s (bands at 33 k-points) on 4 vCPUs (AMD EPYC).", "Our DFT code, HSE06 single point with band energies (12 atoms, 4×4×4 k-mesh, bands at 1 k-point): 67 s on 16 vCPUs (AMD EPYC).", "Our DFT code, r²SCAN single point with band energies (12 atoms, 4×4×4 k-mesh, bands at 4 k-points): 7 s on 4 vCPUs (AMD EPYC).", "Our DFT code, r²SCAN DFPT Γ-point phonons, permittivity and Born charges with their ground state (12 atoms, 108 k-points, 6×6×6 k-mesh for the density and further k-points of its own for the field's response): 78 s on 16 vCPUs (AMD EPYC).", "pydefect, finite-size charge corrections, 16 runs: 2 to 3 s each on 4 vCPUs (AMD EPYC), summing to 43 s.", "Its runs, timed or not, include those on the perfect crystal, and any on an element, but not those behind its hull of competing phases."]}}